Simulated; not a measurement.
{"film": "amorphous In–Nb oxide (In:Nb = 5:1)", "defect": "an oxygen vacancy", "method": "Plane-wave PAW DFT in our DFT code, at the one k-point (¼, ¼, ¼) and at the film's own fixed lattice. r²SCAN found the structures, with the middle of a smooth cutoff at 330 eV in the searches and then at 540 eV. HSE06, DD-PBE0 and HISS are single points at those structures, at 510 eV. DD-PBE0 has 1/ε∞ = 0.242 of exact exchange, by the film's calculated ε∞, and HISS is a double range-separated hybrid. An even number of electrons was relaxed without spin, and then tested for a lower magnetic state in r²SCAN, but in the hybrids' single points only at saddles with a narrow gap, and where Nb has about a fifth or more of r²SCAN's highest filled level. \"HSE06, relaxed\" is no single point, but has each structure converged again in HSE06. At each charge DFT relaxed starting structures about the site, and for a full shell that stayed there a learned potential proposed more. The lowest form at the site was taken, which needn't be the lowest in the cell. Where hops were searched, it then settled, step by step, into any lower minimum that it reaches with its electrons kept, either over less than 0.2 eV or, if that minimum is no hop away, by a way no higher than its lowest hop. Values are for the settled form unless they say otherwise. No search was made for single electrons on one or two Nb ions, which r²SCAN may not hold. A vacancy lies at that O site of the perfect film which is left over when all O are matched to those by the least movement, so it can move while trapped electrons stay on some of the same metals. An ionised one often settles at another site, and its main level then includes that move. Annealing, which wasn't done, would let an ionised one find lower sites and the glass close up further about it, and so raise its levels. Where no other start held two electrons, some moved metals or an O by 1 to 3 Å to make room for them, and how fast such a form arises is unknown. A formation energy has the Fermi level at the conduction edge, counts O from ½O₂ and H from ½H₂ at rest, and has Kumagai and Oba's correction for a charge's images. A level (q/q′) is the Fermi level at which those charges tie. Levels are counted from the same method's conduction edge in the perfect cell, with its atoms at rest, so a negative one is in the gap and a positive one in the band. A hop moves an O or H by over 1.5 Å to another site, or changes what an H is bonded to. It keeps any trapped electrons at every minimum and saddle on its way, and in r²SCAN has a barrier back of at least 0.15 eV. Its barrier is r²SCAN's highest saddle over the start, with no zero-point energy or correction for images. Where it has several, those within 0.1 eV of that one were tested too, and some lower ones, as where its prefactor is large. Its rate adds the waiting time over any of them that lengthens the wait by a quarter or more in some method. An untested one may still be the slowest. A rate is along that one way, and counts no time in any minimum but the start. A hop's end may fall further. A single hop may be undone, so these aren't the activation energies of diffusion. Rates are from harmonic transition-state theory with quantum modes and no thermal expansion, times Skodje and Truhlar's tunnelling factor for a parabolic barrier. A prefactor is one saddle's rate divided by exp(−barrier/kT), so it includes the zero-point energy, which the barrier leaves out. Every method's rate has r²SCAN's prefactor, in which any other mode within 15 cm⁻¹ of zero counts as 15. A site that has no such form, as one that traps nothing, has no value. A hop is a site's lowest of its sort in r²SCAN, even where the defect would sooner ionise. A site has no value where none of that sort was converged, and may have none where its search suggests a lower one, so those that have one needn't be typical. Nor has it one in a method in which the hop is shallow, with a filled level at its start or a counted saddle over the conduction edge or within 0.3 eV of it. Two sites of a cell that give the same values, as where they lead to one form, count once. Each quantity is over the sites that have it in all the methods shown, and a method that lacks over a fifth of its sites isn't shown. Sites are grouped by the metals about the vacant site, the hydroxyl's O or the hydride, and for a level about the O that was taken out.", "film's_making": "The film is modelled by 6 cubic and periodic cells of 160 atoms, with no surface and no hydrogen of their own. They're fully oxidised (In at +3, Nb at +5), so no cation dopes them, and they have no carriers. A learned potential cooled each from a melt, at 30 K/ps from 1,900 to 700 K, at no pressure. Its cations began mixed at random, and cells so small can't show whether they would separate. r²SCAN relaxed the cells to zero pressure, though a cube keeps a shear stress, mostly of 1 to 2 GPa, and aged them: it put a vacancy (neutral, and +2) or a proton at each O, or a hydride beside each metal atom, relaxed, undid that and relaxed again, and kept forms that were over 0.04 eV lower with no O–O or metal–metal bond. A wider search can still find lower ones. A sputtered or ALD film isn't made so, and its structure may differ.", "known_errors": {"levels": "A random sample of defects was repeated, across some tens of amorphous oxides of In or Sn with various other cations. At the same structures, 34 r²SCAN levels differed in VASP by 0.03 eV, and 70 formation energies by 0.05 (root mean squares; 2 and 4% of the gap). From each method's conduction edge, 136 levels lay on average 0.53 eV higher in r²SCAN than in the RPA with G₀W₀'s edge, and 0.38 higher in HSE06 (20 and 14% of G₀W₀'s gap). DD-PBE0's and HISS's differed from the RPA's by 2 and 4% of it (root mean squares), though their gaps are 19 and 23% wider. None of those was a one-electron level, or that of a hydroxyl's own search. The following tests are of the same methods in amorphous In–Ga–Zn oxides, and not in this film. At 34 sites r²SCAN's search was repeated with twice the effort and another seed. Of their 60 forms, 49 kept their energy within 0.05 eV. Seven came out lower, by up to 0.4 eV (about 30% of r²SCAN's gap), and four higher, by up to 0.75. Forms in five compositions were relaxed again in cells eight times as large, in r²SCAN at the lower cutoff and with no new search. Some bare vacancies then gave their electrons to the band, and fell by 0.4 to 1.5 eV (30% of r²SCAN's gap or more), so the small cell can hold forms that a film wouldn't. They were all three neutral ones whose filled level lay within 0.3 eV of the conduction edge, three of 13 from there to 0.7, and seven of nine at +1 within 0.6, but none of 13 deeper forms. With electrons kept at the defect, 39 levels moved by 0.05 eV (root mean square; 4% of that gap), and 81 formation energies by 0.06, but 20 others, in which more than five atoms move over 0.5 Å, by 0.18 (15%). Where the ionised vacancy barely stays at its site, how far it settles depends on the search. ", "hops": "A random sample of defects was repeated, across some tens of amorphous oxides of In or Sn with various other cations. At the same structures, 55 r²SCAN barriers differed in VASP by 0.04 eV (root mean square; 5% of their mean). Against the RPA at the same structures, 227 barriers differed by 14% of their mean in r²SCAN, 8% in HSE06, 7% in DD-PBE0 and 18% in HISS (root mean squares). On average r²SCAN's were 7% lower, and HISS's 7% higher. The following tests are of the same methods in amorphous In–Ga–Zn oxides, and not in this film. At 34 sites r²SCAN's search was repeated with twice the effort and another seed. Of their 50 lowest barriers, 37 stayed within 0.05 eV. The rest moved by a median of 24%, and three several-fold, mostly as the defect began in another form. At the full cutoff and with opposite finite differences, 12 hops' r²SCAN prefactors moved by 0.08 of a decade (root mean square; 20%), but the harmonic approximation itself wasn't tested. Converged again in cells eight times as large, in r²SCAN at the lower cutoff, 61 barriers moved by 0.10 eV (root mean square; 12% of their mean), and most where the defect rearranges the film widely. Nine more had saddles whose filled level lay over r²SCAN's conduction edge or within 0.3 eV of it, and at least four of those ionised. Even with their electrons kept at the defect, the nine fell by 25% on average (17% in HSE06 at those structures), and two by over 75%. "}, "lab_check": {"levels": "Nothing that this method gives for defects in this film has been checked against measurements. Against six measured amorphous oxides with Sn or Mg, HSE06's gaps were on average 31% too narrow, and HISS's and DD-PBE0's 12 and 15% off (root mean squares). What follows is of the same method in oxides of In, Ga and Zn alone. We found no measured thermodynamic level or formation energy of this defect in an amorphous film, so those and their trends with composition are unchecked. In crystalline ZnO, each method makes the vacancy deep, with no stable +1 charge, as is observed. Its filled level's depth there was 32% (1.0 eV) less than its absorption peak's energy in HSE06, which misses our bar of 0.8 eV, and 9 to 11% less in DD-PBE0 and HISS. With no bar set, 53 neutral vacancies' filled levels in amorphous InGaZnO₄ were compared with the mean optical depths of states in two sorts of transistor, which were put down to vacancies only by comparison with DFT. On average HSE06's were 17 and 31% too shallow, DD-PBE0's 36 and 13% too deep, and HISS's within 15%. HSE06's gap of amorphous InGaZnO₄ is 21% under measured ones, and DD-PBE0's and HISS's are 8 to 9% over.", "hops": "Nothing that this method gives for defects in this film has been checked against measurements. Against six measured amorphous oxides with Sn or Mg, HSE06's gaps were on average 31% too narrow, and HISS's and DD-PBE0's 12 and 15% off (root mean squares). What follows is of the same method in oxides of In, Ga and Zn alone. We found no measured barrier or rate that is known to be this defect's, so these values are unchecked. Models of films' anneals and transistors' drift that were built on like calculations have missed their tests against measurements."}, "density_g/cm³": 6.45, "sites": "12 in 6 cells, each chosen at random, apart from its cell's others", "of_which_are_in_a_lower_form_of_their_cell,_to_which_the_defect_led,_and_needn't_be_typical": 2, "mean_gap_eV": {"r²SCAN": 1.75, "HSE06": 2.72, "DD-PBE0": 3.35, "HISS": 3.62, "HSE06, relaxed": 2.79}, "sites_that_trap_no_further_electrons_in_r²SCAN,_which_alone_searched_them": 0, "other_sites_by_their_stable_charge_at_the_conduction_edge,_before_any_hop": {"r²SCAN": {"+2": 12}, "HSE06": {"+2": 9, "0": 3}, "DD-PBE0": {"+2": 6, "0": 6}, "HISS": {"+2": 6, "0": 6}, "HSE06, relaxed": {"+2": 5, "0": 3}}, "sites_whose_lowest_way_out_found_in_r²SCAN_is_to_ionise,_by_charge": {"0": 12}, "the level (+2/0) from the conduction edge, in eV": {"sites": 12, "mean": {"r²SCAN": 0.44, "HSE06": 0.28, "DD-PBE0": -0.02, "HISS": 0.01}, "standard_deviation": {"r²SCAN": 0.39, "HSE06": 0.44, "DD-PBE0": 0.44, "HISS": 0.51}, "least": {"r²SCAN": 0.05, "HSE06": -0.15, "DD-PBE0": -0.44, "HISS": -0.49}, "most": {"r²SCAN": 1.49, "HSE06": 1.49, "DD-PBE0": 1.19, "HISS": 1.41}, "HSE06's_mean_by_the_metals": {"In2Nb": "0.18 at 3 sites", "InNb": "0.62 at 3 sites"}, "note": "At 2 of the film's sites the form at charge 0 lies over 1 eV above another trap that its search found, and such sites raise the mean. At 1 of those 12 sites it rests on a form that is shallow in r²SCAN, with a filled level over the conduction edge or within 0.3 eV of it, and half or more of such forms ionised in a larger cell of an In–Ga–Zn oxide."}, "the level (+2/0) from the conduction edge once each charge has made the most downhill of its lowest few hops, if any, in eV": {"sites": 12, "mean": {"r²SCAN": 0.47, "HSE06": 0.31, "DD-PBE0": 0.02, "HISS": 0.06}, "standard_deviation": {"r²SCAN": 0.47, "HSE06": 0.51, "DD-PBE0": 0.51, "HISS": 0.58}, "least": {"r²SCAN": -0.16, "HSE06": -0.38, "DD-PBE0": -0.68, "HISS": -0.67}, "most": {"r²SCAN": 1.49, "HSE06": 1.49, "DD-PBE0": 1.19, "HISS": 1.41}, "HSE06's_mean_by_the_metals": {"In2Nb": "0.11 at 3 sites", "InNb": "0.88 at 3 sites"}, "note": "At 2 of the film's sites the form at charge 0 lies over 1 eV above another trap that its search found, and such sites raise the mean. At 1 of those 12 sites it rests on a form that is shallow in r²SCAN, with a filled level over the conduction edge or within 0.3 eV of it, and half or more of such forms ionised in a larger cell of an In–Ga–Zn oxide."}, "the level (+2/0) from the conduction edge with both charges at the chosen site, before any settling elsewhere, in eV": {"sites": 9, "mean": {"r²SCAN": 0.31, "HSE06": 0.15, "DD-PBE0": -0.15, "HISS": -0.13, "HSE06, relaxed": 0.11}, "standard_deviation": {"r²SCAN": 0.29, "HSE06": 0.3, "DD-PBE0": 0.3, "HISS": 0.33, "HSE06, relaxed": 0.29}, "least": {"r²SCAN": -0.02, "HSE06": -0.19, "DD-PBE0": -0.49, "HISS": -0.49, "HSE06, relaxed": -0.21}, "most": {"r²SCAN": 0.81, "HSE06": 0.72, "DD-PBE0": 0.42, "HISS": 0.52, "HSE06, relaxed": 0.64}, "note": "At 2 of the film's sites the form at charge 0 lies over 1 eV above another trap that its search found, and such sites raise the mean."}, "the formation energy at charge +2, in eV": {"sites": 12, "mean": {"r²SCAN": 2.89, "HSE06": 3.01, "DD-PBE0": 3.6, "HISS": 4.02, "HSE06, relaxed": 3.06}, "standard_deviation": {"r²SCAN": 0.45, "HSE06": 0.42, "DD-PBE0": 0.42, "HISS": 0.45, "HSE06, relaxed": 0.42}, "least": {"r²SCAN": 1.9, "HSE06": 2.04, "DD-PBE0": 2.63, "HISS": 3.0, "HSE06, relaxed": 2.07}, "most": {"r²SCAN": 3.66, "HSE06": 3.72, "DD-PBE0": 4.32, "HISS": 4.69, "HSE06, relaxed": 3.78}, "HSE06's_mean_by_the_metals": {"In2Nb": "2.88 at 3 sites", "InNb": "2.91 at 3 sites"}}, "the formation energy at charge 0, in eV": {"sites": 12, "mean": {"r²SCAN": 3.78, "HSE06": 3.56, "DD-PBE0": 3.56, "HISS": 4.04}, "standard_deviation": {"r²SCAN": 0.59, "HSE06": 0.64, "DD-PBE0": 0.64, "HISS": 0.75}, "least": {"r²SCAN": 2.81, "HSE06": 2.78, "DD-PBE0": 2.78, "HISS": 3.25}, "most": {"r²SCAN": 4.89, "HSE06": 5.02, "DD-PBE0": 5.01, "HISS": 5.82}, "note": "At 2 of the film's sites the form at charge 0 lies over 1 eV above another trap that its search found, and such sites raise the mean. At 1 of those 12 sites it rests on a form that is shallow in r²SCAN, with a filled level over the conduction edge or within 0.3 eV of it, and half or more of such forms ionised in a larger cell of an In–Ga–Zn oxide."}, "the trapped electrons' Kohn–Sham level, where it's the highest filled one, at charge 0, from the conduction edge, in eV": {"sites": 12, "mean": {"r²SCAN": -0.76, "HSE06": -1.25, "DD-PBE0": -1.87, "HISS": -1.69}, "standard_deviation": {"r²SCAN": 0.29, "HSE06": 0.35, "DD-PBE0": 0.36, "HISS": 0.42}, "least": {"r²SCAN": -1.15, "HSE06": -1.72, "DD-PBE0": -2.35, "HISS": -2.23}, "most": {"r²SCAN": -0.19, "HSE06": -0.54, "DD-PBE0": -1.14, "HISS": -0.8}, "note": "It leaves out any site whose level is buried in the valence band in one of these methods, and so may be too shallow. At 1 of those 12 sites it rests on a form that is shallow in r²SCAN, with a filled level over the conduction edge or within 0.3 eV of it, and half or more of such forms ionised in a larger cell of an In–Ga–Zn oxide."}, "the barrier of the lowest hop found at charge +2 (the vacancy moves), in eV": {"sites": 11, "mean": {"r²SCAN": 0.6, "HSE06": 0.57, "DD-PBE0": 0.57, "HISS": 0.6, "HSE06, relaxed": 0.57}, "standard_deviation": {"r²SCAN": 0.23, "HSE06": 0.29, "DD-PBE0": 0.28, "HISS": 0.41, "HSE06, relaxed": 0.28}, "least": {"r²SCAN": 0.28, "HSE06": 0.14, "DD-PBE0": 0.15, "HISS": -0.06, "HSE06, relaxed": 0.14}, "most": {"r²SCAN": 1.01, "HSE06": 0.97, "DD-PBE0": 0.97, "HISS": 1.21, "HSE06, relaxed": 0.95}, "HSE06's_mean_by_the_metals": {"In2Nb": "0.54 at 3 sites", "InNb": "0.53 at 3 sites"}}, "log10 of the rate per second of the lowest hop found at charge +2 (the vacancy moves), at 100 °C": {"sites": 11, "mean": {"r²SCAN": 4.8, "HSE06": 5.1, "DD-PBE0": 5.0, "HISS": 4.5, "HSE06, relaxed": 5.0}, "standard_deviation": {"r²SCAN": 2.6, "HSE06": 3.2, "DD-PBE0": 3.1, "HISS": 4.5, "HSE06, relaxed": 3.1}}, "log10 of the rate per second of the lowest hop found at charge +2 (the vacancy moves), at 250 °C": {"sites": 11, "mean": {"r²SCAN": 7.2, "HSE06": 7.3, "DD-PBE0": 7.3, "HISS": 6.9, "HSE06, relaxed": 7.3}, "standard_deviation": {"r²SCAN": 1.8, "HSE06": 2.2, "DD-PBE0": 2.1, "HISS": 3.1, "HSE06, relaxed": 2.1}, "note": "At 1 of the 12 sites the hop is too fast for the theory in some method, and the mean takes its formula's rate all the same, up to kT/h."}, "log10 of the rate per second of the lowest hop found at charge +2 (the vacancy moves), at 400 °C": {"sites": 11, "mean": {"r²SCAN": 8.5, "HSE06": 8.6, "DD-PBE0": 8.5, "HISS": 8.3, "HSE06, relaxed": 8.5}, "standard_deviation": {"r²SCAN": 1.3, "HSE06": 1.6, "DD-PBE0": 1.6, "HISS": 2.4, "HSE06, relaxed": 1.6}, "note": "At 1 of the 12 sites the hop is too fast for the theory in some method, and the mean takes its formula's rate all the same, up to kT/h."}, "the barrier of the lowest hop found at charge 0 (the vacancy moves), in eV": {"sites": 5, "mean": {"HSE06": 1.56, "DD-PBE0": 1.58, "HISS": 1.93}, "standard_deviation": {"HSE06": 0.33, "DD-PBE0": 0.34, "HISS": 0.34}, "least": {"HSE06": 1.14, "DD-PBE0": 1.15, "HISS": 1.49}, "most": {"HSE06": 1.98, "DD-PBE0": 2.01, "HISS": 2.37}, "note": "In r²SCAN the defect would probably ionise first at 5 of them, and the hop is shallow at 3 of them, where a larger cell would probably lower its barrier."}, "log10 of the rate per second of the lowest hop found at charge 0 (the vacancy moves), at 100 °C": {"sites": 5, "mean": {"HSE06": -7.3, "DD-PBE0": -7.6, "HISS": -12.3}, "standard_deviation": {"HSE06": 4.8, "DD-PBE0": 5.0, "HISS": 4.9}}, "log10 of the rate per second of the lowest hop found at charge 0 (the vacancy moves), at 250 °C": {"sites": 5, "mean": {"HSE06": -1.4, "DD-PBE0": -1.5, "HISS": -4.9}, "standard_deviation": {"HSE06": 3.5, "DD-PBE0": 3.6, "HISS": 3.6}}, "log10 of the rate per second of the lowest hop found at charge 0 (the vacancy moves), at 400 °C": {"sites": 5, "mean": {"HSE06": 2.0, "DD-PBE0": 1.8, "HISS": -0.8}, "standard_deviation": {"HSE06": 2.9, "DD-PBE0": 2.9, "HISS": 2.9}}}